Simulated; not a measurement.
{"material": "amorphous B₆₆Ba₁₇Si₁₇ oxide", "nominal_atomic_percent": {"B": 26.4, "Ba": 6.8, "O": 60.0, "Si": 6.8}, "how_its_cells_were_made": "The learned potential PET-MAD-S 1.6 cooled 6 melts of about 99 atoms (starting temperature 2900 to 3700 K) at 78 to 100 K/ps, with its pressure corrected to DFT's, to 45% of their starting temperature, and then to 300 K in a few ps. VASP, in r²SCAN+rVV10 without spin, then relaxed each glass's atoms and volume at 0 K. Springs kept the hot anions from pairing. So fast a quench leaves more disorder than a real glass has, and the composition may really crystallise or unmix.", "cell": "Number 5 of 6. One cell's values scatter about the glass's.", "atoms_in_the_cell": {"B": 26, "Ba": 7, "O": 60, "Si": 7}, "structure": {"method": "A learned potential's quench, last relaxed in r²SCAN+rVV10 by our DFT code.", "cubic_cell_side_angstrom": 11.225, "positions_angstrom": {"B": [[0.7, 3.7, 6.65], [8.7, 0.87, 9.58], [7.34, 8.53, 3.17], [6.36, 0.31, 9.06], [10.67, 5.9, 2.77], [5.28, 4.13, 1.84], [3.73, 10.47, 1.67], [2.03, 4.6, 10.38], [9.03, 3.3, 9.04], [10.46, 4.46, 4.95], [4.99, 7.72, 10.42], [10.95, 3.89, 10.49], [4.84, 2.1, 3.06], [0.83, 5.06, 1.1], [10.41, 8.12, 10.59], [5.55, 0.61, 0.32], [6.34, 9.13, 8.85], [8.56, 10.34, 2.11], [0.39, 10.01, 3.71], [5.06, 6.08, 6.93], [9.01, 6.74, 1.0], [8.42, 0.49, 6.09], [4.22, 1.36, 5.18], [6.84, 0.72, 2.41], [6.15, 1.26, 6.71], [9.55, 2.92, 6.67]], "Ba": [[3.67, 7.14, 2.51], [8.86, 6.6, 8.24], [5.78, 9.12, 5.83], [3.19, 10.55, 9.89], [0.12, 10.03, 7.54], [7.37, 5.58, 4.12], [5.74, 3.51, 9.27]], "O": [[3.93, 2.13, 4.08], [9.36, 7.25, 11.02], [3.51, 8.81, 4.53], [3.8, 7.61, 9.74], [11.14, 8.72, 0.38], [0.88, 4.41, 9.74], [3.34, 10.92, 2.9], [10.15, 5.28, 3.87], [6.21, 6.03, 6.3], [0.48, 4.45, 5.49], [5.9, 4.39, 0.61], [0.75, 5.7, 2.34], [9.4, 3.77, 5.45], [1.32, 10.34, 4.67], [0.64, 0.04, 0.12], [5.7, 10.35, 8.51], [3.17, 4.48, 9.59], [10.94, 2.94, 7.15], [9.81, 6.74, 2.13], [10.36, 9.6, 4.01], [2.08, 4.97, 0.5], [9.77, 4.21, 9.7], [3.69, 0.11, 5.4], [9.62, 10.71, 1.35], [5.94, 8.63, 10.11], [9.96, 8.04, 6.2], [4.45, 7.31, 7.22], [2.51, 9.04, 7.91], [5.52, 0.87, 10.2], [5.28, 5.02, 2.82], [7.92, 0.06, 2.92], [10.92, 4.59, 0.57], [5.06, 1.86, 6.13], [3.5, 9.31, 1.09], [2.18, 6.35, 8.01], [1.3, 0.76, 8.99], [4.37, 0.27, 0.91], [6.7, 0.72, 1.04], [9.23, 1.51, 6.38], [8.93, 10.44, 5.97], [7.04, 0.57, 5.94], [6.95, 5.65, 9.83], [7.76, 6.18, 1.17], [4.74, 2.86, 1.93], [5.96, 1.31, 3.27], [10.61, 8.29, 9.31], [5.25, 6.87, 0.26], [1.96, 3.78, 7.2], [8.03, 9.09, 2.1], [8.05, 8.46, 4.41], [6.15, 7.97, 3.19], [7.12, 8.5, 8.01], [7.69, 11.21, 9.46], [0.76, 10.09, 2.41], [9.99, 0.41, 9.54], [6.29, 1.37, 8.05], [8.68, 3.5, 7.72], [8.44, 2.22, 9.7], [11.14, 2.48, 10.73], [4.34, 4.93, 7.36]], "Si": [[2.95, 10.27, 4.34], [3.17, 7.65, 8.2], [2.82, 4.86, 8.0], [11.12, 10.18, 1.04], [6.54, 5.84, 0.12], [0.2, 1.05, 10.09], [9.36, 9.06, 5.18]]}}, "density": {"method": "The volume that VASP's r²SCAN+rVV10 gave after the learned potential's quench.", "known_error": "It was 4% from the measured density (root mean square) in 45 oxide glasses and dense films.", "g_per_cm3": 2.82}, "thermal_conductivity": {"method": "Calculated by the harmonic theory of Allen and Feldman, in r²SCAN+rVV10 without spin, by our plane-wave PAW DFT code. That relaxed the cell's atoms again at its volume, to 0.003 eV/Å, and found its force constants by perturbation theory, at 500 eV and Γ. They were interpolated to 4×4×4 wavevectors, with the long-ranged forces of the Born charges. A mode's diffusivity sums its couplings to the others by the heat flux, and we gave that sum's delta function a Gaussian's standard deviation of 1.7 meV, which is four spacings of the lower half of the modes. The modes have Bose–Einstein statistics, and the structure is frozen at every temperature. Anharmonicity, the long free paths of sound waves, any electrons' heat and a film's interfaces are left out.", "known_error": "It usually reads low, and it failed its check on films. For about 55 bulk oxide glasses at room temperature, it gave a median 0.8 of the measured value, and 0.65 to 1.1 for eight in ten. About a quarter of those were measured as diffusivities, which we multiplied by our own heat capacities. For 19 oxide and nitride films the median was 0.8 too, but that range was 0.5 to 1.6, and it predicted the changes between one laboratory's films no better than assuming none. In–Zn and In–Ga–Zn oxides read 0.45 to 0.75, and no oxide of Hf or Zr could be checked. Other temperatures are nearly unchecked, and the cold values can be much lower still, as Si₃N₄'s was at 100 K.", "at_300_k_w_per_m_k": 0.456, "along_x_y_and_z_at_300_k_w_per_m_k": [0.43, 0.429, 0.51], "by_temperature_w_per_m_k": {"100 K": 0.254, "150 K": 0.322, "200 K": 0.375, "250 K": 0.419, "300 K": 0.456, "400 K": 0.516, "500 K": 0.559, "600 K": 0.591}}, "dielectric_response": {"method": "Perturbation theory in r²SCAN+rVV10 by our DFT code, on a shifted 2×2×2 mesh, with the ions' part from the harmonic modes at Γ. One soft mode can dominate that part in a cell.", "known_error": "These weren't themselves checked against measurements. In 356 oxide cells both constants were a median 2% above those of a method in VASP, whose static constant erred by about 25% against measured oxides. That one was 1.6 to 1.8 times too high for five of nine films with much La or Zr, and only 0.4 to 0.6 of the four highest measured constants, those of Nb₂O₅, SrTa₂O₆, LaLuO₃ and a bismuth borate.", "electronic_dielectric_constant": 2.36, "static_dielectric_constant": 5.73, "mean_born_charges_e": {"B": 2.22, "Ba": 2.57, "O": -1.63, "Si": 3.13}}, "run_times": ["r²SCAN+rVV10 relaxation, perturbation theory with a field and Allen–Feldman sums in our DFT code (100 atoms): 446 s on 16 vCPUs (AMD EPYC)."]}